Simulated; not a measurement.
{"formula": "La6Ni2Rh", "space_group": "P2_1/c", "property": "relaxed structure and formation energy", "method": {"name": "r²SCAN", "program": "dft", "known_error": "On alloys and other crystals with few anions or none in our tests, it missed measured formation enthalpies by 0.05 eV per atom and volumes by 1.5% on average. Its competing phases and elements may have used any of our builds. Put on one zero, their energies agreed within 0.13 meV per atom in nine of ten, but about one magnetic run in fifty ended in another state."}, "notes": ["A learned potential took the relaxation's first steps, and DFT finished it. No distortion of lower symmetry was looked for, except any that an order of spins or orbitals brings, so the crystal may be unstable against one.", "The hull is built from a list of measured and predicted phases of these elements, in the same method. Most of those were relaxed by a learned potential and then loosely by DFT, which in a few left the potential's cell as it was.", "In our tests the cohesive energies of 22 transition metals missed by 0.4 eV per atom on average, and a compound carries its elements' errors in proportion.", "The states at the Fermi level are averaged over about 0.1 eV.", "A label such as La1 counts that element's sites, in the structure's order.", "The formation energy is relative to double hcp La, ferromagnetic fcc Ni and fcc Rh.", "Our list of phases has no other structure of this formula, so none was compared."], "structure": {"cell": {"a": 6.853, "b": 7.308, "c": 12.32, "beta": 119.69}, "sites": [["La", "4e", 0.0827, 0.0694, 0.2502], ["La", "4e", 0.2701, 0.6774, 0.0881], ["La", "4e", 0.4013, 0.1824, 0.0742], ["Ni", "4e", 0.3303, 0.1067, 0.7829], ["Rh", "2a", 0, 0, 0]], "relaxed_in": "r²SCAN", "before_relaxation": {"source": "a calculated one from the Alexandria database", "space_group": "P2_1/c", "cell": {"a": 6.814, "b": 7.389, "c": 12.259, "beta": 119.78}, "sites": [["La", "4e", 0.0872, 0.0607, 0.253], ["La", "4e", 0.2615, 0.6752, 0.0844], ["La", "4e", 0.4049, 0.1831, 0.0743], ["Ni", "4e", 0.3308, 0.1112, 0.7781], ["Rh", "2a", 0, 0, 0]]}}, "values": {"formation_energy_eV_per_atom": -0.297, "energy_above_hull_meV_per_atom": 51, "cohesive_energy_eV_per_atom": 4.56, "band_gap_eV": 0.0, "states_at_fermi_level_per_eV_per_atom": 0.9, "unenhanced_sommerfeld_coefficient_mJ_per_K2_per_mol_of_atoms": 2.11, "density_g_per_cm3": 6.53, "volume_Å3_per_atom": 29.78, "magnetic_order": "none", "dimensions_of_bonding": 3, "is_polar": false, "nearest_neighbours_Å": {"La–Rh": 2.77, "La–Ni": 2.78}, "neighbours": {"La1": "2 Ni at 2.82 and 2.95 Å, 1 Rh at 2.89 Å and 12 La at 3.83 to 4.20 Å", "La2": "1 Rh at 2.86 Å, 2 Ni at 2.86 and 3.04 Å and 11 La at 3.62 to 4.15 Å", "La3": "1 Rh at 2.77 Å, 3 Ni (1 at 2.78, 1 at 3.23 and 1 at 3.42 Å) and 7 La at 3.62 to 3.92 Å", "Ni": "7 La at 2.78 to 3.42 Å", "Rh": "6 La (2 at 2.77, 2 at 2.86 and 2 at 2.89 Å) [octahedron, angles 85 to 95°]"}, "lowest_mixture_of_other_formulas": [{"formula": "La7Ni3", "space_group": "P6_3mc", "share_of_atoms": 0.463, "formation_energy_eV_per_atom": -0.2, "structure_is_from": "the Materials Project"}, {"formula": "La7Rh3", "space_group": "P6_3mc", "share_of_atoms": 0.37, "formation_energy_eV_per_atom": -0.572, "structure_is_from": "the Materials Project"}, {"formula": "LaNi", "space_group": "Cmcm", "share_of_atoms": 0.167, "formation_energy_eV_per_atom": -0.264, "structure_is_from": "the Materials Project"}], "energy_above_that_mixture_meV_per_atom": 51}, "notes_on_the_results": {"notes": ["No lower state came from starting with parallel or opposed spins."]}, "run_times": {"relaxation_and_ground_state": ["The learned potential PET-OMat, first guess at the structure, which DFT may not use (18 atoms): 9 s on 4 vCPUs (Intel Xeon).", "r²SCAN single point (18 atoms, 24 k-points, spin-polarised): 3.4 min on 4 vCPUs (Intel Xeon).", "r²SCAN single point, 19 runs (18 atoms): from 13 s (60 k-points, light settings) to 2.1 min (60 k-points, spin-polarised, light settings) on 16 vCPUs, summing to 18 min.", "r²SCAN relaxation (18 atoms, 80 k-points, 6 steps): 47 s on 16 vCPUs (Intel Xeon).", "r²SCAN single point with band energies (18 atoms, 90 k-points, bands at 159 k-points): 70 s on 16 vCPUs (Intel Xeon).", "Together these used 5.5 vCPU-hours."]}}